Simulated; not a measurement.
{"formula": "Sr2GaSn2", "space_group": "C2/m", "property": "plasma frequency and Fermi velocity", "method": {"name": "r²SCAN", "program": "The DFT code and BoltzTraP2 26.3.1", "known_error": "In our tests on 28 metals, its plasma frequencies missed the measured ones by 13% in the median and were mostly too high, most of all in the magnets Fe and FeSn, at 1.7 and 2.6 times the measured."}, "notes": ["BoltzTraP2 interpolated the bands from 4285 irreducible k-points. The sums over the Fermi surface are at 300 K, without spin–orbit coupling. The plasma frequency is Drude's, unscreened. All electrons are taken to have one mean free path λ, which isn't calculated. Correlations that make electrons heavier are left out."], "structure": {"cell": {"a": 12.255, "b": 4.82, "c": 11.489, "beta": 116.5}, "sites": [["Sr", "4i", 0.0015, 0, 0.1671], ["Sr", "4i", 0.1793, 0, 0.6086], ["Ga", "4i", 0.3068, 0, 0.1554], ["Sn", "4i", 0.3331, 0, 0.925], ["Sn", "4i", 0.4687, 0, 0.6127]], "relaxed_in": "r²SCAN", "starting_structure": "a calculated one from the Alexandria database"}, "values": {"plasma_frequency_eV": 1.58, "rms_fermi_velocity_1e5_m_per_s": 3.58, "resistivity_times_mean_free_path_1e-16_ohm_m2": 77.4, "lowest_plasma_frequency_eV": 1.25, "highest_plasma_frequency_eV": 1.92, "resistivity_times_mean_free_path_along_best_axis_1e-16_ohm_m2": 55.7, "resistivity_times_mean_free_path_along_worst_axis_1e-16_ohm_m2": 110}, "ground_state": {"method": "r²SCAN", "program": "dft", "energy_above_hull_meV_per_atom": 68, "magnetic_order": "none"}, "notes_on_the_results": {"notes": ["The plasma frequency is 1.92 eV along b, 1.51 at 2° from c and 1.25 at 2° from the normal to the bc plane, with a root mean square of 1.58. On their own k-mesh, these sums have 0.23 states per eV and atom at the Fermi level.", "The resistivity times λ is 55.7 × 10⁻¹⁶ Ω m² along b, 85.4 at 12° from c and 110 at 12° from the normal to the bc plane, with a harmonic mean of 77.4."]}, "run_times": {"this_property": ["r²SCAN single point with band energies, 10 runs (10 atoms, 192 k-points): from 13 s (bands at 221 k-points) to 79 s (bands at 2,143 k-points) on 16 vCPUs (AMD EPYC), summing to 5.7 min.", "BoltzTraP2, band interpolation and Boltzmann transport, 4 runs (10 atoms, 5 bands): from 2 s (82 irreducible k-points) to 12 s (1,543 irreducible k-points) on 4 vCPUs (AMD EPYC), summing to 20 s.", "BoltzTraP2, band interpolation and Boltzmann transport (10 atoms, 5 bands, 4,285 irreducible k-points): 35 s on 32 vCPUs (AMD EPYC).", "Together these used 1.9 vCPU-hours."]}}